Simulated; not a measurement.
{"formula": "BaCuCrS3", "space_group": "Cmcm", "property": "orbital make-up of the electronic states", "method": {"name": "r²SCAN, with Löwdin's projections of the states", "program": "our DFT code", "known_error": "In our tests on 61 crystals, our DFT code and VASP agreed within 0.05 eV on a centre and 1 point on a share nine times in ten, but another choice of orbitals often changes a share by 10 to 60% of itself, and typically moves a centre by 0.1 eV, or by 0.3 for an early metal's d and 0.7 for a metal's p."}, "notes": ["Our DFT code projects the states on free atoms' orbitals, made orthogonal by Löwdin's method, and our own script averages over energy, so counts and shares are approximate.", "A shell's centre is the mean energy of the middle 80% of its filled states, over all its element's atoms, and its marks are the means around their 10% and 90% points. Its count includes its share of the bonds, so a formally empty shell has one too.", "Energies are from the valence-band top, and states are counted down to −12 eV, or −17 for Ba 5p, Cr 3d and S 3p. A shell may have gaps between its marks, so its centre is a mean and needn't be a level. Weight in a distant band can pull a mark far out, and the centre too.", "The shares of the highest filled and the lowest empty state are means over any states that are degenerate with them. Those within 0.3 eV can differ, since a flatter band nearby can outweigh that state.", "The rest of the states lies in shells that aren't named, such as most elements' outer s, or in no orbital, as between the atoms. Most metals' empty p shells aren't projected on, so their neighbours' counts and shares take in part of that weight.", "The empty d shell of Ba is projected on for the shares, and not for the counts.", "The d shell of Ba is wide enough to take in part of the neighbours' states, so its weight in the filled states can be too high.", "These states are calculated without spin–orbit coupling, which would split Ba 5p.", "The remaining notes are on the crystal's structure and ground state.", "r²SCAN can choose the wrong magnetic order, or give one to a crystal that really has none."], "caution": "The crystal's structure or ground state is in some doubt; see the notes after the results.", "values": {"filled_shells": {"Ba 5p": {"electrons_per_atom": 6.0, "centre_eV": -13.16, "lower_mark_eV": -14.2, "upper_mark_eV": -12.2}, "Cu 3d": {"electrons_per_atom": 9.7, "centre_eV": -2.29, "lower_mark_eV": -4.1, "upper_mark_eV": -0.8}, "Cr 3d": {"electrons_per_atom": 4.7, "centre_eV": -2.68, "lower_mark_eV": -5.3, "upper_mark_eV": -1.2}, "S 3p": {"electrons_per_atom": 5.0, "centre_eV": -3.47, "lower_mark_eV": -5.4, "upper_mark_eV": -1.0}}, "shares_within_0.3_eV_of_the_valence_band_top_percent": {"S 3p": 55, "Cu 3d": 37, "Cr 3d": 4, "Ba 5d": 2, "the rest": 2}, "shares_within_0.3_eV_of_the_conduction_band_bottom_percent": {"Cr 3d": 57, "S 3p": 23, "Cu 3d": 6, "Ba 5d": 3, "the rest": 11}, "shares_of_the_highest_filled_state_percent": {"S 3p": 61, "Cu 3d": 36, "Ba 5d": 2, "the rest": 1}, "shares_of_the_lowest_empty_state_percent": {"Cr 3d": 63, "S 3p": 18, "Cu 3d": 4, "Ba 5d": 3, "the rest": 12}, "other_spins_edge_below_the_valence_band_top_eV": 0.04, "other_spins_edge_above_the_conduction_band_bottom_eV": 0.81, "top_and_bottom_have_opposite_spins": false}, "structure": {"cell": {"a": 3.823, "b": 13.205, "c": 9.531}, "sites": [["Ba", "4c", 0, 0.2518, 0.25], ["Cu", "4c", 0, 0.5327, 0.25], ["Cr", "4a", 0, 0, 0], ["S", "4c", 0, 0.9387, 0.25], ["S", "8f", 0, 0.3799, 0.5446]], "relaxed_in": "r²SCAN", "starting_structure": "a calculated one from the Alexandria database"}, "ground_state": {"method": "r²SCAN", "program": "our DFT code", "energy_above_hull_meV_per_atom": 21, "magnetic_order": "ferromagnetic"}, "notes_on_the_results": {"notes": ["The highest energy at which Ba 5p holds most of the states is −12.75 eV, with no empty range between that and the next filled states.", "The remaining notes are on the crystal's structure and ground state.", "Calculated moments can open a gap as narrow as this crystal's in one that is really a metal, as r²SCAN's do in TaSe₂, though a real gap may also be wider."]}, "run_times": {"this_property": ["Our DFT code, r²SCAN single point with density of states, 2 runs (12 atoms, 192 k-points, 1,350-point k-mesh for the density of states, spin-polarised): 51 to 62 s each on 16 vCPUs (AMD EPYC).", "Of these, the runs added for the analysis of the shells (methods run: r²SCAN) used 14 vCPU-minutes.", "Of these, the runs added for the analysis of the band edges (methods run: r²SCAN) used 17 vCPU-minutes.", "A calculation may also rest on runs that weren't added for it."]}}